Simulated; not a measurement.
{"formula": "Rh2Ga2Ge", "space_group": "P-3m1", "property": "electric field gradients and quadrupole couplings", "method": {"name": "r²SCAN", "program": "dft", "known_error": "In our tests on 74 crystals, 83 quadrupole couplings of various elements lay typically 10% from the measured ones, and within 25% four times in five, though small ones can be far off."}, "notes": ["The gradients are for atoms at rest. Vzz is the tensor's principal value of largest size. A coupling is the size of eQVzz/h, for the isotope's tabulated quadrupole moment Q (Stone, IAEA, INDC(NDS)-0833, 2021)."], "caution": "Some of these results are doubtful; see the notes after them.", "structure": {"cell": {"a": 4.132, "c": 5.244}, "sites": [["Rh", "2d", "1/3", "2/3", 0.1508], ["Ga", "2d", "1/3", "2/3", 0.6306], ["Ge", "1a", 0, 0, 0]], "relaxed_in": "r²SCAN", "starting_structure": "a calculated one from the Alexandria database"}, "values": {"sites": {"Rh": {"Vzz_1e21_V_per_m2": -3.65, "asymmetry": 0.0}, "Ga": {"Vzz_1e21_V_per_m2": -6.64, "asymmetry": 0.0, "Vzz_axis": "along c (towards a neighbouring Rh)", "isotope": "69Ga", "quadrupole_coupling_size_MHz": 27.4, "highest_NQR_line_MHz": 13.7}, "Ge": {"Vzz_1e21_V_per_m2": 14.3, "asymmetry": 0.0, "isotope": "73Ge", "quadrupole_coupling_size_MHz": 67.8, "highest_NQR_line_MHz": 11.3}}}, "ground_state": {"method": "r²SCAN", "program": "dft", "energy_above_hull_meV_per_atom": 82, "magnetic_order": "none"}, "notes_on_the_results": {"notes": ["By Löwdin's projections, Ga's p orbital along the axis of Vzz holds 0.80 electrons, and the two across it 0.65 each on average. These counts move charge from anions to cations, so they compare only between sites with like neighbours, and to about 0.03 electron. In our tests an imbalance of under 0.2 electron followed the gradient poorly.", "At Rh and Ge, a coarser mesh of k-points may change the gradient by up to a quarter, or by 0.04 × 10²¹ V/m² where it is small."]}, "run_times": {"this_property": ["r²SCAN single point with electric field gradients (5 atoms, 6,174 k-points): 9 s on 16 vCPUs (AMD EPYC).", "r²SCAN single point with electric field gradients (5 atoms, 2,916 k-points): 20 s on 4 vCPUs (Intel Xeon).", "r²SCAN single point (5 atoms, 1,152 k-points): 19 s on 4 vCPUs (Intel Xeon).", "Together these used 5.0 vCPU-minutes."]}}